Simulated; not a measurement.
{"formula": "V4Co5", "space_group": "I4/mmm", "property": "relaxed structure and formation energy", "method": {"name": "r²SCAN", "program": "dft", "known_error": "On magnetic metals in our tests, it missed measured formation enthalpies by 0.08 eV per atom and volumes by 2% on average. Its competing phases and elements may have used any of our builds. Put on one zero, their energies agreed within 0.13 meV per atom in nine of ten, but about one magnetic run in fifty ended in another state."}, "notes": ["A learned potential took the relaxation's first steps, and DFT finished it. No distortion of lower symmetry was looked for, except any that an order of spins or orbitals brings, so the crystal may be unstable against one.", "The hull is built from a list of measured and predicted phases of these elements, in the same method. Most of those were relaxed by a learned potential and then loosely by DFT, which in a few left the potential's cell as it was.", "In our tests the cohesive energies of 22 transition metals missed by 0.4 eV per atom on average, and a compound carries its elements' errors in proportion.", "The states at the Fermi level are averaged over about 0.1 eV.", "A label such as Co1 counts that element's sites, in the structure's order.", "The formation energy is relative to bcc V and ferromagnetic fcc Co (lower in r²SCAN than its usual form).", "Our list of phases has no other structure of this formula, so none was compared.", "r²SCAN puts the magnetic metals Cr, Fe and Co too low in energy beside many of their compounds, so one that has been made can seem unstable, most of all where that element is among its competing phases. In our tests, the formation energies of CoSb, Co₂P, Zr₂Co, HfCo₂, FeGe, FeSi and Cr₃Si lay about 0.1 to 0.2 eV per atom above measured ones, but those of Pt's alloys with Cr or Fe (CrPt₃, FePt, FePt₃ and Fe₃Pt) lay about as far below.", "r²SCAN can give a metal moments that are too large, or that the real one lacks, and can choose the wrong order."], "values": {"formation_energy_eV_per_atom": -0.021, "energy_above_hull_meV_per_atom": 117, "cohesive_energy_eV_per_atom": 4.72, "band_gap_eV": 0.0, "states_at_fermi_level_per_eV_per_atom": 0.74, "unenhanced_sommerfeld_coefficient_mJ_per_K2_per_mol_of_atoms": 1.75, "density_g_per_cm3": 7.92, "volume_Å3_per_atom": 11.62, "magnetic_order": "antiferromagnetic", "kind_of_order_is_decided_in_this_method": true, "net_moment_μB_per_formula_unit": 0.0, "dimensions_of_bonding": 3, "is_polar": false, "nearest_neighbours_Å": {"V–Co": 2.37, "Co–Co": 2.44}, "neighbours": {"V": "7 Co (1 at 2.37, 4 at 2.49 and 2 at 2.55 Å) and 5 V (4 at 2.70 and 1 at 2.78 Å) [cuboctahedron]", "Co1": "4 V at 2.37 Å and 8 Co at 2.53 Å [cuboctahedron]", "Co2": "6 Co (2 at 2.44, 2 at 2.53 and 2 at 2.63 Å) and 6 V (4 at 2.49 and 2 at 2.55 Å) [cuboctahedron]"}, "lowest_mixture_of_other_formulas": [{"formula": "VCo", "space_group": "Pm-3m", "share_of_atoms": 0.889, "formation_energy_eV_per_atom": -0.155, "structure_is_from": "the Materials Project"}, {"formula": "Co", "share_of_atoms": 0.111}], "energy_above_that_mixture_meV_per_atom": 117}, "structure": {"cell": {"a": 7.528, "c": 3.691}, "sites": [["V", "8i", 0.3154, 0, 0], ["Co", "2a", 0, 0, 0], ["Co", "8h", 0.338, 0.338, 0]], "relaxed_in": "r²SCAN", "before_relaxation": {"source": "a calculated one from the Open Quantum Materials Database", "space_group": "I4/mmm", "cell": {"a": 7.668, "c": 3.478}, "sites": [["V", "8i", 0.3155, 0, 0], ["Co", "2a", 0, 0, 0], ["Co", "8h", 0.3366, 0.3366, 0]]}}, "run_times": {"relaxation_and_ground_state": ["The learned potential PET-OMat, first guess at the structure, which DFT may not use (9 atoms): 8 s on 4 vCPUs (Intel Xeon).", "r²SCAN single point, 21 runs: from 6 s (9 atoms, 81 k-points, spin-polarised) to 3.7 min (9 atoms, 1,280 k-points, spin-polarised) on 4 vCPUs, summing to 22 min.", "r²SCAN single point, 2 runs (18 atoms, 324 k-points, spin-polarised, light settings): 25 to 88 s each on 16 vCPUs.", "r²SCAN relaxation, 4 runs (9 atoms, spin-polarised): from 30 s (375 k-points, 6 steps) to 66 s (375 k-points, 7 steps) on 4 vCPUs, summing to 2.8 min.", "r²SCAN relaxation, 2 runs (spin-polarised): 4 s (9 atoms, 1,029 k-points, 5 steps) and 5 s (18 atoms, 243 k-points, 8 steps) on one H100 GPU.", "r²SCAN relaxation, 2 runs (spin-polarised): 39 s (18 atoms, 192 k-points, 9 steps) and 45 s (9 atoms, 360 k-points, 11 steps) on 16 vCPUs.", "r²SCAN single point (9 atoms, 648 k-points, spin-polarised, light settings): 1.9 min on 4 vCPUs (Intel Xeon 6975P-C).", "r²SCAN single point, 3 runs (18 atoms, 324 k-points, spin-polarised, light settings): 24 s to 1.8 min each on 16 vCPUs, summing to 3.3 min.", "r²SCAN single point with band energies (18 atoms, 640 k-points, bands at 128 k-points, spin-polarised): 2.3 min on 4 vCPUs (Intel Xeon 6975P-C).", "Together these used 3.7 vCPU-hours and 10 s of an H100."]}}